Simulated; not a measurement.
{"formula": "Co(SO4)2", "space_group": "C2/m", "property": "electronic permittivity and Born charges", "method": {"name": "HSE06 perturbation theory, with the ions held, on the structure from r²SCAN+U+rVV10 (U = 2.3 eV on Co), in its magnetic order", "program": "dft", "known_error": "In our tests of HSE06 on 15 magnetic insulators, beside four in which it gave no value or didn't finish, the electronic permittivity was typically 6% from the measured one, and no crystal's mean error was much over 10%, except in two compounds of Eu, whose values were 20 and 51% too high, but no tested crystal was made of layers or chains."}, "notes": ["The indices and the reflectance, at normal incidence, hold well below the gap and above the vibrations, and the polarisability is by Clausius and Mossotti's relation. A single permittivity is a mean over directions, and the single index and the reflectance follow from the mean electronic permittivity. The principal indices are listed lowest first, and the birefringence is their spread.", "Tensors have x along a and y in the plane of a and b, and a Born tensor is that of the atom at its site's listed position, with a row for each direction of the field. An element's sites are numbered in the structure's order.", "The structure's stability wasn't tested in HSE06.", "The remaining notes are on the crystal's structure and ground state.", "In our tests on oxides, the gap in r²SCAN with a U missed measured ones by 0.5 eV on average, and was about as often too wide as too narrow.", "r²SCAN+U+rVV10 can choose the wrong magnetic order, or give one to a crystal that really has none."], "caution": "Some of these results are doubtful; see the notes after them.", "structure": {"cell": {"a": 9.057, "b": 6.749, "c": 4.431, "beta": 99.01}, "sites": [["Co", "2a", 0, 0, 0], ["S", "4i", 0.195, 0, 0.6532], ["O", "4i", 0.1683, 0, 0.3095], ["O", "4i", 0.3521, 0, 0.7473], ["O", "8j", 0.1101, 0.1693, 0.7747]], "relaxed_in": "r²SCAN+U+rVV10 (U = 2.3 eV on Co)", "starting_structure": "a calculated one from the Alexandria database"}, "values": {"electronic_permittivity": 4.01, "refractive_index": 2.0, "principal_refractive_indices": [1.501, 1.965, 2.434], "birefringence": 0.933, "reflectance_below_the_gap": 0.112, "electronic_polarisability_Å3_per_formula_unit": 16.0, "electronic_permittivity_tensor": [[3.86, 0, -0.04], [0, 2.25, 0], [-0.04, 0, 5.92]], "born_charges_e": [{"site": "Co", "mean": 2.97, "tensor": [[2.72, 0, -0.57], [0, 1.13, 0], [-0.34, 0, 5.07]]}, {"site": "S", "mean": 3.93, "tensor": [[3.39, 0, -0.3], [0, 1.54, 0], [-3.59, 0, 6.86]]}, {"site": "O1", "mean": -1.75, "tensor": [[-0.63, 0, -0.5], [0, -0.44, 0], [0.08, 0, -4.18]]}, {"site": "O2", "mean": -1.18, "tensor": [[-1.39, 0, -0.3], [0, -0.59, 0], [0.45, 0, -1.57]]}, {"site": "O3", "mean": -1.24, "tensor": [[-1.36, -0.2, 0.7], [-0.09, -0.54, 0.05], [1.62, -0.02, -1.82]]}]}, "ground_state": {"method": "r²SCAN+U+rVV10", "program": "dft", "energy_above_hull_meV_per_atom": 150, "magnetic_order": "antiferromagnetic"}, "notes_on_the_results": {"notes": ["Where the gap without exact exchange is narrow or closed, as it is here, HSE06's electronic permittivity can be far off.", "The remaining notes are on the crystal's structure and ground state.", "The crystal's relaxation moved far from the starting structure."]}, "run_times": {"this_property": ["HSE06 single point (22 atoms, 30 k-points, spin-polarised): 5.9 min on 16 vCPUs (AMD EPYC).", "HSE06 DFPT permittivity and Born charges with their ground state (22 atoms, 30 k-points, further k-points of its own for the field's response, spin-polarised): 4.5 min on 32 vCPUs (AMD EPYC).", "Together these used 4.0 vCPU-hours."]}}